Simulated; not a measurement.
{"formula": "Zr2Ti2GaC3", "space_group": "P6_3/mmc", "property": "optical response and colour of a metal", "method": {"name": "r²SCAN", "program": "dft", "known_error": "In our tests on 21 metals, its reflectance near 633 nm missed the measured one by 4 percentage points in the median, but by 19 to 28 in copper, TiN and AuAl₂, and in an earlier test by 38 in VN."}, "notes": ["The spectrum is that of independent particles, without local fields or spin–orbit coupling. The free electrons' damping isn't calculated, but taken as 0.1 eV. The transitions between bands are smeared by 0.1 eV, and their lifetimes, which would smooth peaks and dips, are left out.", "A reflectance is a flat surface's at normal incidence, and the colour is that of its mirror reflection in daylight. They and ε are means over polarisations. The film is free-standing and has that mean ε, and the sunlight is AM1.5G. The sphere is far smaller than the wavelength, and a value for a range is a mean over photon energy. The dip is the lowest clear local minimum from 390 to 750 nm, and its place is only rough.", "The lowest plasmon is taken as the first energy at which ε₁ rises through zero with an ε₂ under 2, or under 5 if that zero is sharp. The strongest peak of energy loss can lie far higher. Over 8 eV ε₁ often grazes zero, so the plasmon can be many eV wide, and another zero could have counted. Its energy hasn't been tested against measurement."], "structure": {"cell": {"a": 3.23, "c": 23.997}, "sites": [["Zr", "4f", "1/3", "2/3", 0.0557], ["Ti", "4e", 0, 0, 0.1609], ["Ga", "2c", "1/3", "2/3", 0.25], ["C", "2a", 0, 0, 0], ["C", "4f", "1/3", "2/3", 0.6186]], "relaxed_in": "r²SCAN", "starting_structure": "a calculated one, made by putting other elements into a structure from the Materials Project or the Crystallography Open Database and relaxing it with the learned potential PET-OMat"}, "values": {"unscreened_plasma_energy_of_free_electrons_eV": 3.2, "least_unscreened_plasma_energy_over_polarisations_eV": 1.62, "polarisation_of_plasmon_and_onset": "across c", "lowest_plasmon_eV": 16.25, "interband_onset_eV": null, "reflectance_percent": {"450 nm": 44, "550 nm": 47, "633 nm": 50, "650 nm": 51}, "permittivity_at_633_nm": {"ε1": 1.5, "ε2": 18}, "dip_in_reflectance": {"wavelength_nm": 400, "reflectance_percent": 40}, "interband_ε2": {"0.5 eV": 33, "0.75 eV": 31, "1 eV": 28, "1.25 eV": 25, "1.5 eV": 23, "2 eV": 17, "3 eV": 12, "5 eV": 11}, "colour_CIELAB": {"L*": 74, "a*": 2, "b*": 4, "C*": 4}, "sunlight_absorbed_by_an_opaque_piece_percent": 49, "daylight_through_a_10_nm_film_percent": 29, "width_of_hyperbolic_range_eV": 0.0, "absorption_of_a_small_sphere_in_water_um2_per_um3": {"400 to 700 nm": 15, "700 to 1350 nm": 5.4}, "mean_interband_ε2_from_800_to_2500_nm": 28}, "ground_state": {"method": "r²SCAN", "program": "dft", "energy_above_hull_meV_per_atom": 42, "magnetic_order": "none"}, "notes_on_the_results": {"notes": ["The free electrons' plasma energy is 3.20 eV (3.7 across c and 1.6 along c). The plasmon is given for light polarised across c, where the crystal conducts best. That polarisation's ε₁ first rises through zero at 0.90 eV, but with an ε₂ of 26 that is too damped to count as a plasmon. The lowest zero that is sharp, or has little loss, is the plasmon at 16.25 eV.", "For light polarised across c, the ε₂ of the transitions between bands is already over 1 at 0.3 eV, the lowest energy that is looked at, so no onset is given. A clear window, in which it stays under 1 just above the plasmon, is looked for only where the plasmon lies under 5 eV.", "At 633 nm, by axis, ε is −0.15 + 19i across c and 4.7 + 15i along c. Depending on the polarisation, it reflects 53% across c and 44% along c, a contrast of 8 points by the unrounded values.", "Between 0.5 and 5 eV, a small sphere of it in water absorbs with its most prominent peak at 3.02 eV, where its cross-section for each volume is 21 μm² per μm³ and ε is 0.56 + 8.9i for the polarisation that absorbs most. By 5 eV that cross-section has risen further, to 43. The sphere's plasmon needs ε₁ near −3.5 and a small ε₂.", "From 0.3 eV, the lowest energy that is looked at, to 0.90 eV, ε₁ is negative for one polarisation and positive for another, and that is the widest of several such stretches. But to count as hyperbolic it has to be larger in size than ε₂ in both, and no such range is 0.05 eV wide. Within that stretch it comes nearest at 0.48 eV, where ε is −31 + 45i across c and 27 + 38i along c."]}, "run_times": {"this_property": ["r²SCAN single point with independent-particle optics (16 atoms, 392 k-points, 182 bands, k·p interpolation between the k-points): 2.9 min on 4 vCPUs (Intel Xeon)."]}}